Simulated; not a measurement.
{"series": "Pt(CH3)3(Cp)* → Pt(CH3)2(Cp)* + CH3* (Cp is cyclopentadienyl, C5H5) on PtSi(011)", "what_changes": "the layer that covers the face", "about": "These values are gathered from the members' own records, and the series may have further members that aren't given here. A pair of members is compared in the methods that have both. The methods disagree on it if two put it in opposite orders, each by more than any stated margin, and it's otherwise too close to tell if one is within that margin. Signs are counted likewise. A percentage is null where the mean size is within the margin. Agreement between methods doesn't show that they're right.", "quantities": [{"quantity": "the top above the free molecule, in eV", "methods_and_checks": ["Plane-wave PAW DFT. rev-vdW-DF2 made the structures and vibrations, from starts that learned potentials proposed, and r²SCAN+rVV10, optB88-vdW and RPBE are single points on those structures. optB88-vdW is close kin to rev-vdW-DF2, so their agreement shows little. RPBE has no dispersion, so it binds large fragments too weakly, to the slab and to each other. A star marks what is adsorbed. Energies are electronic, with no zero-point energy unless they say so. PET-MAD ran with D3 dispersion. A covered cell keeps its whole layer, and no barrier to getting through that is counted. Against 15 barriers of small molecules on Ru, Rh, Ir and NiAl, derived from measurements (three are those of functionals that match molecular beams, one of them RPBE), the mean absolute error was 0.41 eV (46% of the mean size) in rev-vdW-DF2, 0.50 (55%) in r²SCAN+rVV10, 0.35 (39%) in optB88-vdW and 0.16 (18%) in RPBE. On average rev-vdW-DF2 put the 7 from the gas 0.56 eV (77%) too low, the 5 splittings on the surface 0.29 eV (31%) too low and the 3 recombinations 0.28 eV (22%) too high. In rev-vdW-DF2, 29 differences between them of over 0.2 eV (0.87 on average) were 58% off, and 86% had the right sign. So rev-vdW-DF2 missed our pass mark (0.2 eV and 25%, with differences under 50% off and 85% right in sign). RPBE met it. Trends between faces are barely tested. No measured case had a halogen, a precursor or a large ligand, or was on Mo or a silicide. That check is of clean faces. Among spectators only two values were checked, water's binding among O on Ru and CO's barrier to burning among O on Rh (with 0.44 of a layer, against the measured 0.5), and the mean absolute error was 0.18 eV (20% of the mean size) in rev-vdW-DF2, 0.33 (37%) in r²SCAN+rVV10, 0.18 (21%) in optB88-vdW and 0.27 (30%) in RPBE. These are too few for a pass."], "members": [{"member": "none", "rev-vdW-DF2": -0.45, "r²SCAN+rVV10": -0.64, "optB88-vdW": -0.55, "RPBE": 0.64}, {"member": "H*, 4 in the cell, or 2.5 a nm²", "note": "On the lowest proposed path DFT couldn't converge this step's saddle, so the barrier is only an estimate, which may be too high or too low. Its own record lists doubts.", "rev-vdW-DF2": -0.29, "r²SCAN+rVV10": -0.46, "optB88-vdW": -0.45, "RPBE": 0.82}, {"member": "CH3*, 6 in the cell, or 3.8 a nm²", "note": "The saddle's mode hardly changes the reacting Pt–C distance, so it's mainly another motion, such as a turn, a slide or an approach to the slab.", "rev-vdW-DF2": -0.76, "r²SCAN+rVV10": -0.96, "optB88-vdW": -0.94, "RPBE": 1.11}, {"member": "N(CH3)2*, 6 in the cell, or 3.8 a nm²", "rev-vdW-DF2": 0.46, "r²SCAN+rVV10": 0.31, "optB88-vdW": 0.22, "RPBE": 1.89}, {"member": "Cl*, 9 in the cell, or 5.7 a nm²", "note": "Its own record lists doubts.", "rev-vdW-DF2": 0.6, "r²SCAN+rVV10": 0.58, "optB88-vdW": 0.41, "RPBE": 1.92}, {"member": "I*, 9 in the cell, or 5.7 a nm²", "note": "Its own record lists doubts.", "rev-vdW-DF2": 0.68, "r²SCAN+rVV10": 0.66, "optB88-vdW": 0.54, "RPBE": 2.46}, {"member": "Si*, 25 in the cell, or 15.8 a nm²", "note": "Its own record lists doubts.", "rev-vdW-DF2": 0.18, "r²SCAN+rVV10": 0.2, "optB88-vdW": 0.08, "RPBE": 1.0}, {"member": "Pt*, 28 in the cell, or 17.7 a nm²", "note": "Its own record lists doubts.", "rev-vdW-DF2": -1.13, "r²SCAN+rVV10": -1.28, "optB88-vdW": -1.31, "RPBE": 0.82}], "agreement": {"margin": 0.05, "all methods but RPBE": {"on_each_member's_sign": {"agree": 8, "disagree": 0}, "on_each_pair's_order": {"agree": 28, "disagree": 0}}, "all methods": {"on_each_member's_sign": {"agree": 4, "disagree": 4}, "on_each_pair's_order": {"agree": 22, "disagree": 4, "too_close_to_tell": 2}}, "r²SCAN+rVV10 against rev-vdW-DF2": {"on_each_member's_sign": {"agree": 8, "disagree": 0}, "on_each_pair's_order": {"agree": 28, "disagree": 0}, "mean_difference": -0.11, "mean_absolute_difference_as_percent_of_the_mean_size": 20.2, "mean_absolute_difference_in_changes_between_members_as_percent_of_their_mean_size": 12.5}, "optB88-vdW against rev-vdW-DF2": {"on_each_member's_sign": {"agree": 8, "disagree": 0}, "on_each_pair's_order": {"agree": 28, "disagree": 0}, "mean_difference": -0.161, "mean_absolute_difference_as_percent_of_the_mean_size": 28.4, "mean_absolute_difference_in_changes_between_members_as_percent_of_their_mean_size": 6.9}, "RPBE against rev-vdW-DF2": {"on_each_member's_sign": {"agree": 4, "disagree": 4}, "on_each_pair's_order": {"agree": 22, "disagree": 4, "too_close_to_tell": 2}, "mean_difference": 1.42, "mean_absolute_difference_as_percent_of_the_mean_size": 249.9, "mean_absolute_difference_in_changes_between_members_as_percent_of_their_mean_size": 61.4}}}]}